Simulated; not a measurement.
{"formula": "C7H9AgF4O4S2", "space_group": "P-1", "property": "spin–orbit splittings at the band edges", "method": {"name": "r²SCAN with spin–orbit coupling", "program": "dft", "known_error": "In our tests on 11 semiconductors with no atom heavier than tellurium, r²SCAN's split-off energies were typically 5% under the measured ones (in Carrier and Wei, arXiv:cond-mat/0403409), while its gaps are usually too narrow, and its spin splittings have had only one test against measurement (Sakano et al., arXiv:1205.3005)."}, "notes": ["The bands, and so the gap, were made self-consistent with spin–orbit coupling, with no atom moved.", "The crystal has an inversion, which with time reversal keeps every level twofold, so no band's spins are split.", "Coordinates of k are in the reciprocal axes of the conventional cell.", "The remaining notes are on the crystal's structure and ground state.", "r²SCAN+rVV10 puts Cu's and Ag's filled d levels too high, so such a compound's gap is typically 0.6 to 1.1 eV too narrow, and can close."], "values": {"r²SCAN_gap_without_the_coupling_eV": 3.23, "r²SCAN_gap_with_the_coupling_eV": 3.22, "valence_top_at": "zone-boundary point k = (0.5, 0.5, 0.5)", "conduction_bottom_at": "near k = (−0.33, 0.04, 0.42)", "valence_spin_splitting_meV": 0, "valence_spin_splitting_coefficient_α_eV_Å": 0, "conduction_spin_splitting_meV": 0, "conduction_spin_splitting_coefficient_α_eV_Å": 0}, "structure": {"cell": {"a": 6.565, "b": 8.11, "c": 10.845, "alpha": 88.03, "beta": 83.77, "gamma": 84.88}, "sites": [["Ag", "2i", 0.1863, 0.4655, 0.0636], ["H", "2i", 0.0152, 0.1515, 0.3966], ["H", "2i", 0.0438, 0.3682, 0.3722], ["H", "2i", 0.0716, 0.6933, 0.3255], ["H", "2i", 0.0935, 0.8772, 0.0471], ["H", "2i", 0.2594, 0.2205, 0.3408], ["H", "2i", 0.2659, 0.6048, 0.7482], ["H", "2i", 0.3036, 0.8196, 0.745], ["H", "2i", 0.302, 0.981, 0.9671], ["H", "2i", 0.3376, 0.865, 0.1064], ["C", "2i", 0.0939, 0.2442, 0.3394], ["C", "2i", 0.2231, 0.2593, 0.7887], ["C", "2i", 0.2324, 0.7197, 0.7983], ["C", "2i", 0.259, 0.8726, 0.0228], ["C", "2i", 0.3439, 0.1738, 0.6731], ["C", "2i", 0.358, 0.6445, 0.3486], ["C", "2i", 0.4667, 0.2935, 0.5864], ["O", "2i", 0.0561, 0.3407, 0.7689], ["O", "2i", 0.1811, 0.7221, 0.3831], ["O", "2i", 0.303, 0.2424, 0.8862], ["O", "2i", 0.3991, 0.539, 0.2707], ["S", "2i", 0.0431, 0.2275, 0.1802], ["S", "2i", 0.3502, 0.6866, 0.9402], ["F", "2i", 0.2132, 0.104, 0.6056], ["F", "2i", 0.3338, 0.4236, 0.5565], ["F", "2i", 0.4615, 0.7849, 0.5195], ["F", "2i", 0.482, 0.0504, 0.7083]], "relaxed_in": "r²SCAN+rVV10", "starting_structure": "a measured one from the Crystallography Open Database"}, "ground_state": {"method": "r²SCAN+rVV10", "program": "dft", "energy_above_hull_meV_per_atom": 245, "magnetic_order": "none"}, "notes_on_the_results": {"notes": ["Without the coupling, neither edge is a threefold level that lies clear of the other bands, so no split-off energy is given.", "The remaining notes are on the crystal's structure and ground state.", "Its volume ends 5% smaller than in the measured structure from which it began. The calculation leaves out thermal and zero-point expansion."]}, "run_times": {"this_property": ["r²SCAN single point, 2 runs (54 atoms): 11 s (18 k-points) and 23 s (72 k-points) on 16 vCPUs (AMD EPYC).", "r²SCAN single point with band energies, 3 runs (54 atoms, 18 k-points): from 14 s (bands at 15 k-points) to 40 s (bands at 59 k-points) on 16 vCPUs, summing to 85 s.", "r²SCAN+SOC single point with band energies (54 atoms, 18 k-points, with a search for the band edges over many further k-points): 40 s on 16 vCPUs (AMD EPYC).", "Together these used 42 vCPU-minutes."]}}